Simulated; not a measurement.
{"formula": "ScHf3Zr3N8", "space_group": "R-3m", "property": "orbital make-up of the electronic states", "method": {"name": "r²SCAN, with Löwdin's projections of the states", "program": "our DFT code", "known_error": "In our tests on 61 crystals, our DFT code and VASP agreed within 0.05 eV on a centre and 1 point on a share nine times in ten, but another choice of orbitals often changes a share by 10 to 60% of itself, and typically moves a centre by 0.1 eV, or by 0.3 for an early metal's d and 0.7 for a metal's p."}, "notes": ["Our DFT code projects the states on free atoms' orbitals, made orthogonal by Löwdin's method, and our own script averages over energy, so counts and shares are approximate.", "A shell's centre is the mean energy of the middle 80% of its filled states, over all its element's atoms, and its marks are the means around their 10% and 90% points. Its count includes its share of the bonds, so a formally empty shell has one too.", "What a shell has below the lowest energy that is counted, as in the 2s bands of N, O and F, is left out, so its count can be short.", "Energies are from the Fermi level, and states are counted down to −12 eV. A shell may have gaps between its marks, so its centre is a mean and needn't be a level. Weight in a distant band can pull a mark far out, and the centre too.", "Densities of states are of both spins, and are converged to about 5%, except beside narrow peaks and in dips. Those at the Fermi level are averaged over about 0.1 eV, so beside a steep edge they take in its tail.", "The rest of the states lies in shells that aren't named, such as most elements' outer s, or in no orbital, as between the atoms. Most metals' empty p shells aren't projected on, so their neighbours' counts and shares take in part of that weight.", "The d shell of Sc is wide enough to take in part of the neighbours' states, so its weight in the filled states and at the Fermi level can be too high.", "These states are calculated without spin–orbit coupling, which would split Hf 5d."], "values": {"filled_shells": {"Sc 3d": {"electrons_per_atom": 1.4, "centre_eV": -3.89, "lower_mark_eV": -5.8, "upper_mark_eV": -2.5}, "Hf 5d": {"electrons_per_atom": 2.2, "centre_eV": -4.35, "lower_mark_eV": -6.4, "upper_mark_eV": -1.2}, "Zr 4d": {"electrons_per_atom": 2.3, "centre_eV": -4.1, "lower_mark_eV": -6.3, "upper_mark_eV": -0.8}, "N 2p": {"electrons_per_atom": 4.1, "centre_eV": -4.3, "lower_mark_eV": -6.2, "upper_mark_eV": -2.3}}, "states_at_the_fermi_level_per_eV_per_atom": 0.13, "mean_states_per_eV_per_atom_in_ranges_from_the_fermi_level": {"−1.5 to 0 eV": 0.12, "−0.3 to 0 eV": 0.15, "0 to 0.3 eV": 0.14, "0 to 1.5 eV": 0.22}, "shares_at_the_fermi_level_percent": {"Zr 4d": 43, "Hf 5d": 27, "N 2p": 24, "Sc 3d": 2, "the rest": 3}, "states_at_the_fermi_level_per_eV_per_atom_of_its_element": {"Sc 3d": 0.037, "Hf 5d": 0.17, "Zr 4d": 0.27, "N 2p": 0.056}}, "structure": {"cell": {"a": 6.373, "c": 15.675}, "sites": [["Sc", "3a", 0, 0, 0], ["Hf", "9e", 0.5, 0, 0], ["Zr", "9d", 0.5, 0, 0.5], ["N", "6c", 0, 0, 0.2521], ["N", "18h", 0.1623, 0.8377, 0.0793]], "relaxed_in": "r²SCAN", "starting_structure": "a calculated one from the Alexandria database"}, "ground_state": {"method": "r²SCAN", "program": "our DFT code", "energy_above_hull_meV_per_atom": 41, "magnetic_order": "none"}, "notes_on_the_results": {"notes": ["Within 1.5 eV of the Fermi level the density of states, per eV and atom and averaged over about 0.1 eV, is highest (0.36) at the upper end of that range. Within 1.5 eV of the Fermi level it is lowest (0.084) at −1.40 eV."]}, "run_times": {"this_property": ["Our DFT code, r²SCAN single point with density of states (15 atoms, 7×7×7 k-mesh, 13×13×13 k-mesh for the density of states): 20 s on 16 vCPUs (AMD EPYC)."]}}